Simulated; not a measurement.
{"formula": "Sr3Ca2(PO4)3F", "space_group": "P1", "property": "band gap under pressure", "method": {"name": "r²SCAN, from cells of slightly less and more volume with the shape and atoms relaxed, at 0 K", "program": "dft", "known_error": "In our tests of r²SCAN on nine mostly stiff crystals without moments, the gap's dE/d ln V was on average 1.0 eV from the measured one and its dE/dP 7 meV per GPa, though a soft crystal's error per GPa can be many times that."}, "notes": ["The remaining notes are on the crystal's structure and ground state.", "The gap in r²SCAN is typically 20 to 30% too narrow, by our tests."], "values": {"gap_slope_with_pressure_meV_per_GPa": 64.7, "gap_slope_with_log_volume_eV": -5.43, "least_direct_gap_slope_with_log_volume_eV": -5.43, "hydrostatic_bulk_modulus_GPa": 83.9}, "structure": {"cell": {"a": 7.127, "b": 9.553, "c": 9.577, "alpha": 119.84, "beta": 90.12, "gamma": 90.12}, "sites": [["Sr", "1a", 0, 0, 0], ["Sr", "1a", -0.002, 0.7781, 0.2656], ["Sr", "1a", 0.2501, 0.3508, 0.92], ["Sr", "1a", 0.4962, 0.0334, 0.4917], ["Sr", "1a", 0.7506, 0.6848, 0.5826], ["Sr", "1a", 1.0061, 0.2757, 0.4914], ["Ca", "1a", 0.2522, 0.6954, 0.5829], ["Ca", "1a", 0.5054, 0.2616, 0.2432], ["Ca", "1a", 0.5008, 0.7635, 0.994], ["Ca", "1a", 0.7469, 0.3535, 0.9189], ["P", "1a", -0.0004, 0.0522, 0.6542], ["P", "1a", 0.005, 0.6193, 0.8806], ["P", "1a", 0.0064, 0.3863, 0.2226], ["P", "1a", 0.5064, 0.4157, 0.6178], ["P", "1a", 0.504, 0.9861, 0.8508], ["P", "1a", 0.5019, 0.6465, 0.2801], ["O", "1a", 0.0198, 0.6769, 0.7566], ["O", "1a", 0.0149, 0.869, 0.5892], ["O", "1a", 0.0248, 0.5103, 0.4036], ["O", "1a", 0.1804, 0.1174, 0.6188], ["O", "1a", 0.1857, 0.2828, 0.1603], ["O", "1a", 0.1832, 0.6658, 0.9867], ["O", "1a", 0.3284, 0.7566, 0.33], ["O", "1a", 0.3489, 0.3248, 0.4947], ["O", "1a", 0.3318, 0.9356, 0.9125], ["O", "1a", 0.4872, 0.9054, 0.6659], ["O", "1a", 0.471, 0.5995, 0.7086], ["O", "1a", 0.4881, 0.5436, 0.3636], ["O", "1a", 0.519, 0.1717, 0.9325], ["O", "1a", 0.5203, 0.3526, 0.7376], ["O", "1a", 0.5144, 0.5408, 0.0955], ["O", "1a", 0.6864, 0.3828, 0.5182], ["O", "1a", 0.6777, 0.9141, 0.8879], ["O", "1a", 0.6766, 0.7552, 0.3469], ["O", "1a", 0.8352, 0.0873, 0.572], ["O", "1a", 0.8383, 0.2729, 0.1941], ["O", "1a", 0.8341, 0.6983, 0.9914], ["O", "1a", 0.9708, 0.1429, 0.8384], ["O", "1a", 0.9821, 0.434, 0.7945], ["O", "1a", 0.9772, 0.4742, 0.1255], ["F", "1a", 0.0531, 0.0189, 0.256], ["F", "1a", 0.5343, 0.0112, 0.2254]], "relaxed_in": "r²SCAN", "starting_structure": "a calculated one from the Materials Project"}, "ground_state": {"method": "r²SCAN", "program": "dft", "energy_above_hull_meV_per_atom": 4, "band_gap_eV": 6.19, "magnetic_order": "none"}, "notes_on_the_results": {"notes": ["With 2% less and more volume (steps of 0.02 in ln V), and the shape and atoms relaxed, the pressure changes by +1.76 and −1.60 GPa, which is a bulk modulus of 83.9 GPa. Each 1% of volume changes a by 0.26%, b by 0.37% and c by 0.38%, and the angles too.", "The r²SCAN gap changes by +107 meV when squeezed and by −110 meV when stretched, so dE/d ln V is −5.43 eV and dE/dP is 64.7 meV per GPa.", "The gap stays direct, so the least direct gap has nearly the same slope."]}, "run_times": {"this_property": ["r²SCAN relaxation in a fixed cell, 9 runs (42 atoms, 80 k-points): from 93 s (5 steps) to 5.2 min (6 steps) on 16 vCPUs, summing to 31 min.", "r²SCAN single point with band energies, 3 runs (42 atoms, 24 k-points, bands at 64 k-points): 47 to 77 s each on 16 vCPUs, summing to 3.2 min.", "Together these used 9.2 vCPU-hours."]}}